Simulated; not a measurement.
{"formula": "Mn2GeO4", "space_group": "Imma", "property": "electric field gradients and quadrupole couplings", "method": {"name": "r²SCAN+U (U = 1.7 eV on Mn)", "program": "dft", "known_error": "In our tests on 74 crystals, none a known magnet or with a U, 83 quadrupole couplings lay typically 10% from the measured ones, but small ones can be far off, and in four salts with nearly degenerate d orbitals Fe's Mössbauer splittings were mostly 1.6 to 3 times too large."}, "notes": ["The gradients are for atoms at rest. Vzz is the tensor's principal value of largest size. A coupling is the size of eQVzz/h, for the isotope's tabulated quadrupole moment Q (Stone, IAEA, INDC(NDS)-0833, 2021). A site's number counts its element's sites in the structure's order.", "The remaining notes are on the crystal's structure and ground state.", "The measured crystal that matches it was made under high pressure, and may be only metastable at normal pressure.", "In our tests on oxides of divalent Mn or Ni, the gap in r²SCAN with a U was mostly too narrow, by up to 1.8 eV.", "r²SCAN+U can choose the wrong magnetic order, or give one to a crystal that really has none."], "caution": "Some of these results are doubtful; see the notes after them.", "values": {"sites": {"Mn1": {"Vzz_1e21_V_per_m2": 4.36, "asymmetry": 0.42, "Vzz_axis": "at 66° to its shortest bond (to O)", "isotope": "55Mn", "quadrupole_coupling_size_MHz": 34.8, "highest_NQR_line_MHz": 10.1}, "Mn2": {"Vzz_1e21_V_per_m2": 2.23, "asymmetry": 0.47, "Vzz_axis": "along b", "isotope": "55Mn", "quadrupole_coupling_size_MHz": 17.8, "highest_NQR_line_MHz": 5.14}, "Mn3": {"Vzz_1e21_V_per_m2": 1.64, "asymmetry": 0.82, "isotope": "55Mn", "quadrupole_coupling_size_MHz": 13.1, "highest_NQR_line_MHz": 3.57}, "Ge": {"Vzz_1e21_V_per_m2": 7.2, "asymmetry": 0.04, "isotope": "73Ge", "quadrupole_coupling_size_MHz": 34.1, "highest_NQR_line_MHz": 5.69}, "O1": {"Vzz_1e21_V_per_m2": -10.8, "asymmetry": 0.93, "isotope": "17O", "quadrupole_coupling_size_MHz": 6.66, "highest_NQR_line_MHz": 1.78}, "O2": {"Vzz_1e21_V_per_m2": -2.6, "asymmetry": 0.73, "isotope": "17O", "quadrupole_coupling_size_MHz": 1.61, "highest_NQR_line_MHz": 0.445}, "O3": {"Vzz_1e21_V_per_m2": 11.3, "asymmetry": 0.12, "isotope": "17O", "quadrupole_coupling_size_MHz": 6.97, "highest_NQR_line_MHz": 2.08}, "O4": {"Vzz_1e21_V_per_m2": 10.0, "asymmetry": 0.16, "isotope": "17O", "quadrupole_coupling_size_MHz": 6.22, "highest_NQR_line_MHz": 1.86}}}, "structure": {"cell": {"a": 6.037, "b": 12.107, "c": 8.774}, "sites": [["Mn", "4a", 0, 0, 0], ["Mn", "4e", 0, 0.25, 0.0316], ["Mn", "8g", 0.25, 0.6285, 0.25], ["Ge", "8h", 0, 0.1192, 0.3836], ["O", "4e", 0, 0.25, 0.2801], ["O", "4e", 0, 0.25, 0.786], ["O", "8h", 0, 0.0084, 0.2537], ["O", "16j", 0.2415, 0.1233, 0.4959]], "relaxed_in": "r²SCAN+U (U = 1.7 eV on Mn)", "starting_structure": "a measured one from the Crystallography Open Database"}, "ground_state": {"method": "r²SCAN+U", "program": "dft", "energy_above_hull_meV_per_atom": 0, "magnetic_order": "ferrimagnetic"}, "notes_on_the_results": {"notes": ["By Löwdin's projections, Mn1's d orbitals hold 5.24 electrons, and dxy + dx²−y² − (dxz + dyz)/2 − dz² is +0.03, with z along the axis of Vzz; Mn2's d orbitals hold 5.23 electrons, and dxy + dx²−y² − (dxz + dyz)/2 − dz² is +0.02, with z along the axis of Vzz; Mn3's d orbitals hold 5.24 electrons, and dxy + dx²−y² − (dxz + dyz)/2 − dz² is +0.01, with z along the axis of Vzz. These counts move charge from anions to cations, so they compare only between sites with like neighbours, and to about 0.03 electron. A positive imbalance makes Vzz more positive, but uneven p orbitals, which aren't counted, often outweigh it.", "The gradients are those of the magnetic state, whose order, uneven filling of the orbitals or slight distortion can give a site a gradient or an asymmetry that the structure's symmetry forbids. Where it makes a site's atoms differ, the largest is given. Vzz runs from −1.59 to +1.64 at Mn3. An NQR line leaves out the hyperfine field of that order, which would split it.", "Where the asymmetry is near 1, Vzz's sign and axis say little.", "The remaining notes are on the crystal's structure and ground state.", "Its opposed Mn moments are equal, as in an antiferromagnet, and it counts as ferrimagnetic only because no symmetry relates their sites.", "In rougher runs, whose k-points may differ, another magnetic order has nearly the lowest one's energy, and a gap in r²SCAN+U that is about 0.5 eV wider.", "In its magnetic order, a distortion shifts atoms by up to 0.02 Å, which is averaged out in the structure that is given."]}, "run_times": {"this_property": ["r²SCAN+U single point with electric field gradients (28 atoms, 180 k-points, spin-polarised): 84 s on 16 vCPUs (AMD EPYC).", "r²SCAN+U single point (28 atoms, 180 k-points, spin-polarised): 88 s on 16 vCPUs (AMD EPYC).", "Together these used 46 vCPU-minutes."]}}